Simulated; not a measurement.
{"formula": "Zr3TiCu2", "space_group": "P4/mmm", "property": "magnetic ground state among collinear orders", "method": {"name": "r²SCAN", "program": "dft", "known_error": "On metals with no moment on V to Ni or in an f shell in our tests, it told rightly whether a magnet has a net moment or is an antiferromagnet in 4 of 7, gave moments to 7 of 18 that have no magnetic order, and made weak magnets' moments several times too large. Its competing phases and elements may have used any of our builds. Put on one zero, their energies agreed within 0.13 meV per atom in nine of ten, but about one magnetic run in fifty ended in another state."}, "notes": ["The moments are spins alone, and a site's is that within a sphere whose radius is about 0.4 of its atom's shortest bond.", "A label such as Zr1 counts that element's sites, in the structure's order.", "r²SCAN can give a metal moments that are too large, or that the real one lacks, and can choose the wrong order."], "caution": "Some of these results are doubtful; see the notes after them.", "structure": {"cell": {"a": 3.189, "c": 10.791}, "sites": [["Zr", "1a", 0, 0, 0], ["Zr", "2g", 0, 0, 0.3161], ["Ti", "1d", 0.5, 0.5, 0.5], ["Cu", "2h", 0.5, 0.5, 0.1595]], "relaxed_in": "r²SCAN", "starting_structure": "a calculated one from the Alexandria database"}, "values": {"magnetic_order": "ferromagnetic", "kind_of_order_is_decided_in_this_method": false, "net_moment_μB_per_formula_unit": 1.01, "magnetisation_T": 0.11, "site_moments_μB": {"Zr1": 0.41, "Zr2": 0.05, "Cu": 0.06}, "spin_polarisation_at_fermi_level_percent": -7, "list_of_orders": [{"order": "spins opposed in none of the Zr1–Zr1 pairs at 3.19 Å and all at 10.79 Å", "energy_meV_per_magnetic_atom": -2.6}, {"order": "parallel spins", "energy_meV_per_magnetic_atom": 0}, {"order": "spins opposed in none of the Zr1–Zr1 pairs at 3.19 Å and half at 10.79 Å", "energy_meV_per_magnetic_atom": 2.2}, {"order": "spins opposed in half of the Zr1–Zr1 pairs at 3.19 Å and none at 10.79 Å (0.3 μB on Zr)", "energy_meV_per_magnetic_atom": 15.9}]}, "ground_state": {"method": "r²SCAN", "program": "dft", "energy_above_hull_meV_per_atom": 68}, "notes_on_the_results": {"notes": ["By their coarse meshes of k-points, the list's energies can be several meV off.", "The polarisation is averaged over about 0.1 eV, and is negative since it favours the minority spin.", "Another structure of this formula, one from the Materials Project in space group P4mm, lies 53 meV per atom below the crystal.", "The magnetic order is undecided, since the lowest states are too close to rank with confidence. One of them has opposed spins and no net moment, and the values are for another.", "No state is clearly lower than this one, of those found from ten collinear starts. The list's distances and energies, per magnetic atom, are from rougher runs with fewer k-points, on the structure relaxed from parallel spins. With the full k-points, and relaxed only where that promised a gain, the best other state lies 0.2 meV per magnetic atom lower. That is so slight that parallel spins are shown by convention. The list leaves out further states, from +16.0 up. The atoms that count as magnetic here are 1/3 of the Zr."]}}